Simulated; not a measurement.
{"formula": "SrAu2Ga2", "space_group": "P4/nmm", "property": "phonon spectrum", "method": {"name": "harmonic phonons by finite displacements in r²SCAN", "program": "The DFT code for the forces and phonopy 4.13 for the interpolation, with our own scripts for the force constants and sums", "known_error": "In our tests on crystals that r²SCAN makes metals without moments, the entropy at 298 K was typically 2% from the measured one and at worst 13% too low (13 crystals), the highest optical frequency at Γ, without any longitudinal shift, typically 4% and at worst 14% (14), and the zone's boundary wasn't tested."}, "notes": ["The force constants are from frozen waves at 8 distinct wavevectors, on a superlattice that is at least 12 Å across. The softest waves were calculated again with more k-points.", "The electrons are smeared by 0.15 eV, which weakens any anomaly that comes from the Fermi surface.", "The sums over the modes are given whether or not the crystal survives to each temperature, and leave out anharmonicity, thermal expansion and the electrons' part.", "The k-points can move a metal's low modes far: in our tests a denser mesh raised one by half in one metal, and made a large imaginary one real in another.", "An instability that the Fermi surface causes between the calculated wavevectors could be missed, as could a weak one to a uniform strain.", "The Debye temperature is that of a Debye spectrum with the same mean frequency, and can lie far from the usual one, which rests on the sound waves.", "The dispersion's lines are in the reciprocal axes of the conventional cell, and run from Γ up to the wave that doubles the primitive cell. A point with * is interpolated, which is least sure for the lowest branches, and can make a real mode imaginary.", "The values leave out spin–orbit coupling."], "structure": {"origin_choice": 2, "cell": {"a": 4.512, "c": 10.5}, "sites": [["Sr", "2c", 0.25, 0.25, 0.2509], ["Au", "2a", 0.75, 0.25, 0], ["Au", "2c", 0.25, 0.25, 0.6286], ["Ga", "2b", 0.75, 0.25, 0.5], ["Ga", "2c", 0.25, 0.25, 0.8742]], "relaxed_in": "r²SCAN", "starting_structure": "a calculated one from the Materials Project"}, "values": {"has_imaginary_modes": false, "highest_frequency_cm-1": 185, "optical_frequencies_at_gamma_cm-1": [29, 29, 45, 45, 56, 56, 61, 84, 86, 93, 93, 102, 102, 103, 106, 116, 148, 148, 149, 158, 158, 166, 166, 175, 175, 177, 180], "frequencies_at_zone_boundary_cm-1": {"Z": [21, 21, 29, 29, 39, 39, 47, 55, 56, 56, 63, 96, 96, 96, 100, 100, 100, 112, 122, 148, 148, 151, 157, 157, 169, 169, 174, 174, 178, 181], "M": [27, 27, 54, 54, 64, 64, 66, 66, 81, 81, 86, 86, 97, 97, 103, 103, 103, 103, 127, 127, 149, 149, 155, 155, 162, 162, 171, 171, 185, 185], "X": [29, 29, 39, 39, 44, 44, 60, 60, 66, 66, 85, 85, 94, 94, 99, 99, 107, 107, 144, 144, 152, 152, 160, 160, 160, 160, 162, 162, 183, 183], "R": [31, 31, 42, 42, 43, 43, 62, 62, 68, 68, 83, 83, 94, 94, 99, 99, 107, 107, 144, 144, 152, 152, 158, 158, 160, 160, 162, 162, 184, 184], "A": [35, 35, 54, 54, 63, 63, 66, 66, 74, 74, 87, 87, 94, 94, 106, 106, 107, 107, 127, 127, 146, 146, 159, 159, 160, 160, 168, 168, 185, 185]}, "dispersion_cm-1": {"(ζ, 0, 0)": {"ζ = 0": [0, 0, 0, 29, 29, 45, 45, 56, 56, 61, 84, 86, 93, 93, 102, 102, 103, 106, 116, 148, 148, 149, 158, 158, 166, 166, 175, 175, 177, 180], "ζ = 1/4*": [22, 27, 27, 40, 44, 47, 51, 54, 62, 65, 77, 88, 94, 97, 98, 101, 102, 103, 130, 150, 151, 151, 155, 159, 164, 166, 167, 171, 180, 182], "ζ = 1/2": [29, 29, 39, 39, 44, 44, 60, 60, 66, 66, 85, 85, 94, 94, 99, 99, 107, 107, 144, 144, 152, 152, 160, 160, 160, 160, 162, 162, 183, 183]}, "(ζ, ζ, 0)": {"ζ = 0": [0, 0, 0, 29, 29, 45, 45, 56, 56, 61, 84, 86, 93, 93, 102, 102, 103, 106, 116, 148, 148, 149, 158, 158, 166, 166, 175, 175, 177, 180], "ζ = 1/4": [25, 32, 40, 44, 50, 54, 59, 62, 64, 70, 72, 90, 95, 96, 97, 103, 106, 106, 127, 148, 152, 153, 155, 159, 159, 161, 166, 172, 182, 183], "ζ = 1/2": [27, 27, 54, 54, 64, 64, 66, 66, 81, 81, 86, 86, 97, 97, 103, 103, 103, 103, 127, 127, 149, 149, 155, 155, 162, 162, 171, 171, 185, 185]}, "(0, 0, ζ)": {"ζ = 0": [0, 0, 0, 29, 29, 45, 45, 56, 56, 61, 84, 86, 93, 93, 102, 102, 103, 106, 116, 148, 148, 149, 158, 158, 166, 166, 175, 175, 177, 180], "ζ = 1/4*": [13, 13, 26, 30, 30, 42, 42, 56, 56, 62, 71, 93, 94, 94, 101, 101, 101, 110, 119, 148, 148, 150, 158, 158, 168, 168, 175, 175, 178, 180], "ζ = 1/2": [21, 21, 29, 29, 39, 39, 47, 55, 56, 56, 63, 96, 96, 96, 100, 100, 100, 112, 122, 148, 148, 151, 157, 157, 169, 169, 174, 174, 178, 181]}}, "density_of_states": {"bin_width_cm-1": 10, "percent_of_modes": [0, 0, 4, 7, 5, 7, 9, 3, 3, 12, 9, 0, 1, 2, 5, 13, 9, 3, 6]}, "mean_frequency_cm-1": 106, "mean_frequency_by_element_cm-1": {"Sr": 103, "Au": 72, "Ga": 141}, "debye_temperature_of_the_mean_frequency_K": 203, "widest_gap_cm-1": 0, "zero_point_energy_meV_per_atom": 19.7, "vibrational_free_energy_meV_per_atom": {"50 K": 18, "100 K": 10, "200 K": -20, "298 K": -61, "600 K": -234, "1000 K": -522}, "vibrational_entropy_J_per_K_mol_atoms": {"50 K": 8.9, "100 K": 20.6, "200 K": 35.9, "298 K": 45.5, "600 K": 62.7, "1000 K": 75.4}, "isochoric_heat_capacity_J_per_K_mol_atoms": {"50 K": 12.9, "100 K": 20.2, "200 K": 23.6, "298 K": 24.3, "600 K": 24.8, "1000 K": 24.9}, "isochoric_specific_heat_at_298_K_J_per_g_K": 0.196, "mean_on_site_force_constant_N_per_m": {"Sr": 57, "Au": 80, "Ga": 89}, "rms_displacement_along_one_axis_at_298_K_Å": {"Sr": 0.106, "Au": 0.124, "Ga": 0.12}, "rms_displacement_along_one_axis_at_0_K_Å": {"Sr": 0.045, "Au": 0.039, "Ga": 0.047}, "rms_displacement_by_axis_at_298_K_Å": {"Sr": {"c": 0.11, "perpendicular to c": 0.105}, "Au": {"c": 0.122, "perpendicular to c": 0.125}, "Ga": {"c": 0.118, "perpendicular to c": 0.12}}}, "ground_state": {"method": "r²SCAN", "program": "dft", "energy_above_hull_meV_per_atom": 0, "magnetic_order": "none"}, "notes_on_the_results": {"notes": ["The zone's boundary is listed only where a wave doubles the cell. The softest mode there has 66% of its kinetic energy on Au and 25% on Ga, and moves the atoms mostly perpendicular to c.", "The spectrum has no gap wider than 6 cm⁻¹."]}, "run_times": {"this_property": ["r²SCAN single point (10 atoms, 512 k-points): 34 s on 4 vCPUs (AMD EPYC).", "r²SCAN single point, 46 runs: from 15 s (10 atoms, 1,024 k-points) to 4.0 min (40 atoms, 128 k-points) on 16 vCPUs (AMD EPYC), summing to 80 min.", "phonopy, phonon spectrum and thermal properties from given force constants (10 atoms): 2 s on 4 vCPUs (AMD EPYC).", "phonopy, phonon density of states from given force constants (10 atoms): 2 s on 4 vCPUs (AMD EPYC).", "phonopy, phonon dispersion from given force constants (10 atoms): 1 s on 4 vCPUs (AMD EPYC).", "Together these used 21 vCPU-hours."]}}